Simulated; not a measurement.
{"formula": "C6H8CuN10O2", "space_group": "P2_1/c", "property": "effective masses", "method": {"name": "r²SCAN+rVV10 without spin–orbit coupling or phonons, as the bare bands' conductivity masses, averaged over each edge's carriers at 300 K", "program": "The DFT code and BoltzTraP2 26.3.1"}, "notes": ["The layers lie in the bc plane.", "A carrier's mass is the harmonic mean over directions.", "The distance to the next band is the least at one k-point, among the states within 0.1 eV of the edge.", "A density-of-states mass is that of one band with both spins which would hold as many carriers.", "The moments are held in their order, which a real crystal may have lost at 300 K. Another order, even of nearly the same energy, can halve or double a heavy mass.", "Values are capped at 50 mₑ. A heavier mass is only rough, and the interpolation's noise can make it far too light.", "Coordinates of k are in the reciprocal axes of the conventional cell.", "The remaining notes are on the crystal's structure and ground state.", "r²SCAN binds monovalent Cu in oxides too weakly against divalent Cu and the metal, by about 0.1 eV for each Cu atom in our test against measurement. So it makes Cu₂O unstable against CuO and Cu, though the real one is stable.", "Without a U, the gap in r²SCAN+rVV10 of a compound with moments on an open d shell can be several times too narrow.", "r²SCAN+rVV10 can choose the wrong magnetic order, or give one to a crystal that really has none."], "caution": "Some of these results are doubtful; see the notes after them.", "values": {"electron_mass_mₑ": 15, "electron_masses_by_direction_mₑ": {"at 5° from c": 11, "along b": 12, "at 5° from the normal to the bc plane": 30}, "electron_mass_within_layers_mₑ": 12, "electron_density_of_states_mass_mₑ": 6.0, "effective_density_of_conduction_states_at_300_K_per_cm3": 3.7e+20, "conduction_bottom_at": "zone-boundary point k = (0.5, 0, 0)", "distance_to_the_next_conduction_band_of_its_spin_eV": 0.0, "distance_to_the_conduction_bottom_of_the_other_spin_eV": 2.05, "hole_mass_mₑ": 5.9, "hole_masses_by_direction_mₑ": {"along c": 3.8, "along b": 4.3, "normal to the bc plane": "over 50"}, "hole_mass_within_layers_mₑ": 4.0, "hole_density_of_states_mass_mₑ": 5.0, "effective_density_of_valence_states_at_300_K_per_cm3": 2.8e+20, "valence_top_at": "zone-boundary point k = (0.5, 0, 0)", "distance_to_the_next_valence_band_of_its_spin_eV": 0.04, "distance_to_the_valence_top_of_the_other_spin_eV": 0.2}, "structure": {"cell": {"a": 6.991, "b": 8.934, "c": 9.418, "beta": 123.29}, "sites": [["Cu", "2a", 0, 0, 0], ["C", "4e", 0.2942, 0.1948, 0.9506], ["C", "4e", 0.2837, 0.5186, 0.1333], ["C", "4e", 0.4958, 0.0396, 0.2008], ["O", "4e", 0.3317, 0.5462, 0.657], ["N", "4e", 0.0523, 0.7197, 0.7571], ["N", "4e", 0.0767, 0.1911, 0.2205], ["N", "4e", 0.0822, 0.1455, 0.8897], ["N", "4e", 0.2968, 0.204, 0.3485], ["N", "4e", 0.4871, 0.1529, 0.1028], ["H", "4e", 0.1605, 0.6054, 0.1094], ["H", "4e", 0.2141, 0.0912, 0.6312], ["H", "4e", 0.3187, 0.5212, 0.0339], ["H", "4e", 0.3675, 0.7159, 0.3546]], "relaxed_in": "r²SCAN+rVV10", "starting_structure": "a measured one from the Crystallography Open Database"}, "ground_state": {"method": "r²SCAN+rVV10", "program": "dft", "energy_above_hull_meV_per_atom": 230, "magnetic_order": "ferromagnetic", "kind_of_order_is_decided_in_this_method": false}, "notes_on_the_results": {"notes": ["Holes, whose edge lies at the zone-boundary point k = (0.5, 0, 0): 3.81 mₑ along c, 4.31 along b and 70 normal to the bc plane, with a harmonic mean of 5.90. Within the layers the mass runs from 3.81 mₑ along c to 4.31 along b, with a harmonic mean of 4.04. Their density-of-states mass, that of one band with both spins which would hold as many carriers as all their valleys do, is 5.00 mₑ. At the edge's own wavevector, the next band of its spin lies 0.29 eV lower. Among the states within 0.1 eV of the edge, that vertical distance falls to about 0.04 eV. The other spin's edge lies about 0.20 eV lower.", "HSE06 puts the valence top at Γ, so the holes' masses may differ from these.", "The gap of these bands, 1.59 eV, is well under HSE06's, 4.04, but HSE06 can overstate the gaps of such compounds, so either may be the nearer.", "The remaining notes are on the crystal's structure and ground state.", "The magnetic order is undecided, since the lowest states are too close to rank with confidence."], "on_the_method": {"known_error": "We have no test on magnets or on bands as narrow as its electrons' and holes', whose masses depend strongly on the functional, and whose real carriers often hop as small polarons."}}, "run_times": {"this_property": ["r²SCAN+rVV10 single point with band energies, 6 runs (54 atoms, 96 k-points, spin-polarised): from 40 s (bands at 1 k-point) to 2.4 min (bands at 320 k-points) on 16 vCPUs (AMD EPYC), summing to 8.6 min.", "BoltzTraP2, band interpolation and Boltzmann transport (54 atoms, 6 bands, 422 irreducible k-points): 4 s on 4 vCPUs (Intel Xeon).", "Together these used 2.3 vCPU-hours."]}}